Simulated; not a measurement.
{"formula": "ZrRhAs", "space_group": "Pnma", "property": "band gap", "method": {"name": "HSE06, without phonons or spin–orbit coupling", "program": "dft", "known_error": "In our tests HSE06 closed several narrow gaps, of up to 0.3 eV, and an optical one of 0.75 eV. A zero can also be false where the real crystal has a lower symmetry."}, "caution": "The crystal's structure or ground state is in some doubt; see the notes after the results.", "structure": {"cell": {"a": 6.652, "b": 3.927, "c": 7.583}, "sites": [["Zr", "4c", 0.0278, 0.25, 0.185], ["Rh", "4c", 0.1413, 0.25, 0.5635], ["As", "4c", 0.2561, 0.25, 0.8793]], "relaxed_in": "r²SCAN", "starting_structure": "a calculated one from the Open Quantum Materials Database"}, "values": {"band_gap_eV": 0.0}, "ground_state": {"method": "r²SCAN", "program": "dft", "energy_above_hull_meV_per_atom": 0, "band_gap_eV": 0.0, "magnetic_order": "none"}, "notes_on_the_results": {"notes": ["The valence and conduction bands overlap, by at least 0.23 eV.", "The remaining notes are on the crystal's structure and ground state.", "The ground state's bands, in r²SCAN, touch or overlap only slightly, and that functional can close a real gap."]}, "run_times": {"this_property": ["HSE06 single point with band energies (12 atoms, 72 k-points, bands at 5 k-points): 33 s on 16 vCPUs (AMD EPYC)."]}}